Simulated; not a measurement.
{"formula": "Y2(CN2)NCl", "space_group": "Cmmm", "property": "Bader charges", "method": {"name": "r²SCAN, with Bader's analysis of the density", "program": "our DFT code", "known_error": "In our tests on over 100 crystals, our DFT code's and VASP's mean charges of an element differed by 0.01 e in the median, and by about 0.3 e at most, in perchlorates, where our DFT code's match a calculation with all the electrons."}, "notes": ["Sites are numbered by element in the order of the structure's list, and are given only where an element's atoms differ by 0.05 e or more.", "A Bader charge is not an oxidation state: in a salt it's usually smaller, and in an alloy it also counts how the atoms share the space.", "Our own script averages the atoms' charges, and gives any maximum of the density on a bond between two like atoms of a non-metal or metalloid to those atoms.", "The remaining notes are on the crystal's structure and ground state.", "The gap in r²SCAN is typically 20 to 30% too narrow, by our tests."], "values": {"mean_charges_e": {"Y": 2.09, "C": 1.8, "N": -1.72, "Cl": -0.82}, "charges_of_unlike_sites_e": {"N1": -1.8, "N2": -1.68}, "mean_basin_volumes_Å3": {"Y": 13.9, "C": 6.1, "N": 15.9, "Cl": 28.1}}, "structure": {"cell": {"a": 9.128, "b": 13.002, "c": 3.692}, "sites": [["Y", "4g", 0.2153, 0, 0], ["Y", "4j", 0, 0.3676, 0.5], ["C", "4e", 0.25, 0.25, 0], ["N", "4h", 0.3437, 0, 0.5], ["N", "8p", 0.1683, 0.3245, 0], ["Cl", "4j", 0, 0.1224, 0.5]], "relaxed_in": "r²SCAN", "starting_structure": "a calculated one, made by putting other elements into a structure from the Materials Project or the Crystallography Open Database and relaxing it with the learned potential PET-OMat"}, "ground_state": {"method": "r²SCAN", "program": "our DFT code", "energy_above_hull_meV_per_atom": 0, "magnetic_order": "none"}, "run_times": {"this_property": ["Our DFT code, r²SCAN single point with Bader charges (14 atoms, 168 k-points): 25 s on 4 vCPUs (Intel Xeon)."]}}